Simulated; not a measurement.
{"formula": "LaIrSn5", "space_group": "P4/mmm", "property": "Bader charges", "method": {"name": "r²SCAN, with Bader's analysis of the density", "program": "our DFT code", "known_error": "In our tests on over 100 crystals, our DFT code's and VASP's mean charges of an element differed by 0.01 e in the median, and by about 0.3 e at most, in perchlorates, where our DFT code's match a calculation with all the electrons."}, "notes": ["Sites are numbered by element in the order of the structure's list, and are given only where an element's atoms differ by 0.05 e or more.", "A Bader charge is not an oxidation state: in a salt it's usually smaller, and in an alloy it also counts how the atoms share the space.", "Our own script averages the atoms' charges, and gives any maximum of the density on a bond between two like atoms of a non-metal or metalloid to those atoms.", "Electrons between the atoms, as in an electride, count as an atom's unless the density has a maximum there.", "The values leave out spin–orbit coupling.", "The remaining notes are on the crystal's structure and ground state.", "r²SCAN puts grey tin, the reference for Sn, about 0.1 eV per atom too far below white tin, the metal (against the real difference in Mehl et al., arXiv:2010.07168). So a metal's formation energy can be about 0.1 eV too high for each Sn atom, as our fit to measured intermetallics also finds, with a wide scatter. That changes its energy above the hull only where elemental Sn is a competing phase."], "structure": {"cell": {"a": 4.709, "c": 7.843}, "sites": [["La", "1a", 0, 0, 0], ["Ir", "1b", 0, 0, 0.5], ["Sn", "1c", 0.5, 0.5, 0], ["Sn", "4i", 0, 0.5, 0.3074]], "relaxed_in": "r²SCAN", "starting_structure": "a calculated one from the Alexandria database"}, "values": {"mean_charges_e": {"La": 1.39, "Ir": -1.24, "Sn": -0.03}, "charges_of_unlike_sites_e": {"Sn1": -0.42, "Sn2": 0.07}, "mean_basin_volumes_Å3": {"La": 22.2, "Ir": 23.8, "Sn": 25.6}}, "ground_state": {"method": "r²SCAN", "program": "our DFT code", "energy_above_hull_meV_per_atom": 112, "magnetic_order": "none"}, "run_times": {"this_property": ["Our DFT code, r²SCAN single point with Bader charges (7 atoms, 512 k-points): 43 s on 4 vCPUs (Intel Xeon)."]}}